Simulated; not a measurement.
{"formula": "TaRhGe", "space_group": "Pnma", "property": "Seebeck coefficient against doping and temperature", "of": {"carriers": "holes"}, "method": {"name": "Boltzmann equation at a constant relaxation time, on r²SCAN's bands with spin–orbit coupling", "program": "The DFT code and BoltzTraP2 26.3.1", "known_error": "In our tests on six undoped semimetals at 300 K, it had the wrong sign in four, and missed the measured coefficients by 9 to 177 μV/K. In later tests with the DFT code on ScAs and WSi₂, whose bands overlap by over 1 eV, it had the right signs, and missed their small coefficients by up to 7 μV/K. Our only test on a doped crystal whose bands overlap by over 0.1 eV in r²SCAN was Cu₃SbSe₄, which is really a semiconductor, and there it missed measured coefficients by up to 340 μV/K."}, "notes": ["BoltzTraP2 interpolated the bands from 772 k-points that symmetry leaves distinct, and misses further points near the edges by about 3 meV.", "Each mass is that of one parabolic band with as many holes and the same conductivity or Seebeck coefficient. Those are of the holes alone, and count the undoped crystal's own among them.", "The values without an axis are for grains of all orientations side by side.", "While one sign of carrier conducts, the coefficient depends on how the relaxation time changes with energy, and not on its length. The second set of values has scattering in proportion to the density of states, which in doped crystals missed measurements by more, nearly always falling short, and sometimes had the wrong sign. Among undoped semimetals it had the measured sign in CoSi, NbP, NbAs, TaAs and ScAs, but on r²SCAN's bands not in Fe₂VAl.", "Doping only moves the Fermi level in the static crystal's bands, which is crude at 10²¹ per cm³. Phonon drag and polarons are left out, and whether the crystal can be so doped or so heated isn't calculated.", "The remaining notes are on the crystal's structure and ground state.", "A real form can lie above another if it is made at high pressure or temperature. DFT can also misrank two forms, as r²SCAN puts rutile above anatase, and hcp Co above bcc."], "caution": "Some of these results are doubtful; see the notes after them.", "structure": {"cell": {"a": 6.432, "b": 3.827, "c": 7.426}, "sites": [["Ta", "4c", 0.0279, 0.25, 0.1777], ["Rh", "4c", 0.1436, 0.25, 0.5632], ["Ge", "4c", 0.26, 0.25, 0.8759]], "relaxed_in": "r²SCAN", "starting_structure": "a calculated one from the Materials Project"}, "values": {"net_doping_per_cm3": [1e+18, 1e+19, 1e+20, 1e+21], "seebeck_coefficient_microvolt_per_K": {"300 K": [19, 19, 22, 23], "600 K": [11, 12, 14, 27], "900 K": [4, 4, 6, 24]}, "seebeck_coefficient_with_scattering_by_density_of_states_microvolt_per_K": {"300 K": [-23, -23, -19, 6], "600 K": [-28, -28, -28, -20], "900 K": [-25, -25, -25, -30]}, "seebeck_coefficient_by_axis_microvolt_per_K": {"a": {"300 K": [26, 26, 28, 22], "600 K": [26, 26, 28, 30], "900 K": [21, 22, 23, 32]}, "b": {"300 K": [15, 16, 20, 28], "600 K": [4, 4, 8, 27], "900 K": [-4, -3, -1, 20]}, "c": {"300 K": [16, 16, 17, 16], "600 K": [5, 5, 8, 19], "900 K": [-5, -5, -2, 19]}}, "conductivity_over_relaxation_time_1e18_per_ohm_m_s": {"300 K": [39, 39, 40, 51], "600 K": [43, 43, 44, 50], "900 K": [48, 48, 48, 51]}, "conductivity_over_relaxation_time_by_axis_1e18_per_ohm_m_s": {"a": {"300 K": [39, 40, 41, 53], "600 K": [42, 42, 42, 50], "900 K": [44, 44, 45, 49]}, "b": {"300 K": [50, 50, 51, 68], "600 K": [59, 59, 59, 67], "900 K": [67, 67, 67, 69]}, "c": {"300 K": [28, 28, 28, 33], "600 K": [30, 30, 30, 33], "900 K": [33, 33, 33, 34]}}, "undoped_seebeck_coefficient_microvolt_per_K": {"300 K": 19, "600 K": 11, "900 K": 4}, "undoped_seebeck_coefficient_with_scattering_by_density_of_states_microvolt_per_K": {"300 K": -23, "600 K": -28, "900 K": -25}, "undoped_seebeck_coefficient_by_axis_microvolt_per_K": {"a": {"300 K": 26, "600 K": 26, "900 K": 21}, "b": {"300 K": 15, "600 K": 4, "900 K": -4}, "c": {"300 K": 15, "600 K": 5, "900 K": -5}}, "undoped_conductivity_over_relaxation_time_1e18_per_ohm_m_s": {"300 K": 39, "600 K": 43, "900 K": 48}, "undoped_conductivity_over_relaxation_time_by_axis_1e18_per_ohm_m_s": {"a": {"300 K": 39, "600 K": 42, "900 K": 44}, "b": {"300 K": 50, "600 K": 59, "900 K": 67}, "c": {"300 K": 28, "600 K": 30, "900 K": 33}}, "undoped_carriers_of_each_sign_per_cm3": {"300 K": 3.8e+20, "600 K": 5.3e+20, "900 K": 7.8e+20}, "fermi_level_below_the_valence_band_top_eV": {"300 K": [0.13, 0.13, 0.14, 0.21], "600 K": [0.12, 0.12, 0.13, 0.2], "900 K": [0.11, 0.11, 0.12, 0.18]}, "conductivity_mass_in_electron_masses": {"300 K": [0.63, 0.63, 0.65, 0.81], "600 K": [0.82, 0.82, 0.83, 1.0], "900 K": [1.1, 1.1, 1.1, 1.3]}, "seebeck_mass_in_electron_masses": {"300 K": [2.3, 2.3, 2.3, 1.9], "600 K": [2.0, 2.0, 2.0, 1.8], "900 K": [2.0, 2.0, 1.9, 1.9]}, "highest_power_factor_over_relaxation_time_1e10_W_per_m_K2_s": {"300 K": 3.3, "600 K": 3.5, "900 K": 2.8}, "doping_at_that_power_factor_per_cm3": {"300 K": 7e+20, "600 K": 1e+21, "900 K": 1e+21}, "seebeck_coefficient_at_that_power_factor_microvolt_per_K": {"300 K": 26, "600 K": 27, "900 K": 24}, "overlap_of_these_bands_eV": 0.33}, "ground_state": {"method": "r²SCAN", "program": "dft", "energy_above_hull_meV_per_atom": 27, "magnetic_order": "none"}, "notes_on_the_results": {"notes": ["The undoped crystal's own electrons and holes change the coefficient by 10 μV/K or more up to 10²¹ per cm³ at 300 K, up to 10²¹ at 600 K and up to 10²¹ at 900 K, and the second set's often at heavier doping and lower temperature too. Those values hang on the overlap, and on giving electrons and holes the same relaxation time. HSE06 gives these bands no gap.", "The bands have an overlap of 0.33 eV, against an overlap of 0.38 eV without spin–orbit coupling. A narrow gap or an overlap can change much with the method, and these results with it.", "Within 0.3 eV of their top, the valence bands have maxima at Γ (one valley), at a point near k = (0, 0, 0.38) (2 valleys, 0.03 eV lower), at a point near k = (0.25, 0.14, 0.21) (8 valleys, 0.09 eV lower) and at a point near k = (0.3, 0, 0) (2 valleys, 0.15 eV lower). Here k is in the reciprocal axes of the conventional cell. Valleys with a barrier of under 15 meV between them count as one.", "If the real crystal has a gap, even HSE06 may leave it too narrow or closed, since the structure was relaxed without one, which can move the bonds that set it.", "The undoped values hang on the overlap, and the coefficient above all on the assumption that electrons and holes have the same relaxation time. At 300, 600 and 900 K the two sets disagree even in its sign, so the bands alone don't settle it.", "The highest power factor is sought among the dopings of 10¹⁷ to 10²¹ per cm³ that give the coefficient the carriers' own sign, and leave the Fermi level within 0.5 eV of the overlap. At 600 and 900 K it is still rising at one of those limits. At 300, 600 and 900 K its coefficient is under 100 μV/K in size, so the carriers' own conduction of heat would leave a poor thermoelectric.", "The remaining notes are on the crystal's structure and ground state.", "The crystal lies 27 meV per atom above another structure of this formula, one built by analogy with a form of TaRhSn, in space group F-43m."]}, "run_times": {"this_property": ["r²SCAN+SOC single point with band energies, 7 runs (12 atoms, 320 k-points): from 60 s (bands at 52 k-points) to 1.8 min (bands at 135 k-points) on 16 vCPUs (Intel Xeon), summing to 9.8 min.", "BoltzTraP2, band interpolation and Boltzmann transport (12 atoms, 12 bands, 772 irreducible k-points): 23 s on 4 vCPUs (AMD EPYC).", "BoltzTraP2, band interpolation and search for valleys (12 atoms, 12 bands, 772 irreducible k-points): 19 s on 4 vCPUs (AMD EPYC).", "Together these used 2.7 vCPU-hours."]}}